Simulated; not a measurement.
{"formula": "WO3", "space_group": "Im-3", "property": "electronic permittivity and Born charges", "method": {"name": "HSE06 perturbation theory, with the ions held, on the structure from r²SCAN", "program": "dft", "known_error": "In our tests of HSE06 on 19 crystals without moments, the electronic permittivity was typically 2% from the measured one, and at worst 35% too low."}, "notes": ["Those differ slightly, which adds to the error of any difference between the runs, and can by itself fail a check.", "The indices and the reflectance, at normal incidence, hold well below the gap and above the vibrations, and the polarisability is by Clausius and Mossotti's relation.", "Tensors have x along a and y in the plane of a and b, and a Born tensor is that of the atom at its site's listed position, with a row for each direction of the field.", "The values leave out spin–orbit coupling.", "The remaining notes are on the crystal's structure and ground state.", "The gap in r²SCAN is typically 20 to 30% too narrow, by our tests.", "With spin–orbit coupling a gap in r²SCAN is usually too narrow, so it needn't be nearer the real one than the gap without."], "caution": "Some of these results are doubtful; see the notes after them.", "values": {"electronic_permittivity": 6.97, "refractive_index": 2.64, "principal_refractive_indices": [2.639, 2.639, 2.639], "birefringence": 0.0, "reflectance_below_the_gap": 0.203, "electronic_polarisability_Å3_per_formula_unit": 8.3, "electronic_permittivity_tensor": [[6.97, 0, 0], [0, 6.97, 0], [0, 0, 6.97]], "born_charges_e": [{"site": "W", "mean": 12.11, "tensor": [[12.11, 1.3, -1.15], [-1.15, 12.11, 1.3], [1.3, -1.15, 12.11]]}, {"site": "O", "mean": -4.04, "tensor": [[-8.94, 0, 0], [0, -1.59, -0.12], [0, 0.14, -1.58]]}]}, "measured": ["Measured on WO3 (P21/c): electronic permittivity 5 (300 K).", "Measured on WO3 (P21/c): refractive index 2.5 (single crystal, 298 K, mean of principal indices, modified Chaulnes method).", "Measured on WO3 (P21/c): size of the birefringence 0.42 (single crystal, 298 K, maximum birefringence, modified Chaulnes method)."], "structure": {"cell": {"a": 7.476}, "sites": [["W", "8c", 0.25, 0.25, 0.25], ["O", "24g", 0, 0.2159, 0.2802]], "relaxed_in": "r²SCAN", "starting_structure": "a calculated one from the Materials Project"}, "ground_state": {"method": "r²SCAN", "program": "dft", "energy_above_hull_meV_per_atom": 41, "magnetic_order": "none"}, "notes_on_the_results": {"notes": ["The field's k-mesh was a little too coarse. So HSE06's response is corrected by two thirds of the change that r²SCAN shows from that mesh to a converged one, since HSE06's electronic permittivity changed by about that share in our tests. Uncorrected, the mean electronic permittivity is 6.73.", "Where the gap without exact exchange is narrow or closed, as it is here, HSE06's electronic permittivity can be far off.", "The structure's stability wasn't tested in HSE06. In r²SCAN a vibration at Γ is imaginary, at 285i cm⁻¹.", "The remaining notes are on the crystal's structure and ground state.", "The crystal lies 41 meV per atom above another structure of this formula, a measured one (COD 2106293) in space group P-1."]}, "run_times": {"this_property": ["HSE06 single point (16 atoms, 32 k-points): 15 s on 16 vCPUs (AMD EPYC).", "HSE06 DFPT permittivity and Born charges with their ground state (16 atoms, 32 k-points): 2.8 min on 16 vCPUs (AMD EPYC).", "r²SCAN DFPT permittivity and Born charges with their ground state (16 atoms, 32 k-points): 39 s on 4 vCPUs (AMD EPYC).", "r²SCAN DFPT permittivity and Born charges with their ground state (16 atoms, 5×5×5 k-mesh, further k-points of its own for the field's response): 32 s on 16 vCPUs (AMD EPYC).", "Together these used 60 vCPU-minutes."]}}